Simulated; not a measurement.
{"formula": "PbBi2Se2S2", "space_group": "R-3m", "property": "spin–orbit splittings at the band edges", "method": {"name": "r²SCAN with spin–orbit coupling", "program": "dft", "known_error": "In our tests on 11 semiconductors with no atom heavier than tellurium, r²SCAN's split-off energies were typically 5% under the measured ones (in Carrier and Wei, arXiv:cond-mat/0403409), while its gaps are usually too narrow, and its spin splittings have had only one test against measurement (Sakano et al., arXiv:1205.3005)."}, "notes": ["The bands, and so the gap, were made self-consistent with spin–orbit coupling, with no atom moved.", "The crystal has an inversion, which with time reversal keeps every level twofold, so no band's spins are split.", "Coordinates of k are in the reciprocal axes of the conventional cell.", "The remaining notes are on the crystal's structure and ground state.", "The ground state's two gaps alone don't show whether spin–orbit coupling has inverted the bands.", "Without spin–orbit coupling, the gap in r²SCAN+rVV10 of a compound of Pb, Bi or Po can be far wider than the real one, as it is in PbTe and Bi₂Te₃.", "With spin–orbit coupling a gap in r²SCAN+rVV10 is usually too narrow, unless the bands are inverted, so it needn't be nearer the real one than the gap without."], "caution": "Some of these results are doubtful; see the notes after them.", "values": {"r²SCAN_gap_without_the_coupling_eV": 0.68, "r²SCAN_gap_with_the_coupling_eV": 0.1, "valence_top_at": "zone-boundary point k = (0, 0, 1.5)", "conduction_bottom_at": "zone-boundary point k = (0, 0, 1.5)", "valence_spin_splitting_meV": 0, "valence_spin_splitting_coefficient_α_eV_Å": 0, "conduction_spin_splitting_meV": 0, "conduction_spin_splitting_coefficient_α_eV_Å": 0}, "structure": {"cell": {"a": 4.122, "c": 39.239}, "sites": [["Pb", "3a", 0, 0, 0], ["Bi", "6c", 0, 0, 0.4243], ["Se", "6c", 0, 0, 0.1306], ["S", "6c", 0, 0, 0.2887]], "relaxed_in": "r²SCAN+rVV10", "starting_structure": "a guess, made by putting other elements into another crystal's structure, and relaxing or resizing it with learned potentials"}, "ground_state": {"method": "r²SCAN+rVV10", "program": "dft", "energy_above_hull_meV_per_atom": 1, "magnetic_order": "none"}, "notes_on_the_results": {"notes": ["In so narrow a gap the coupling may have inverted the bands, which this calculation doesn't check.", "Without the coupling, neither edge is a threefold level that lies clear of the other bands, so no split-off energy is given."]}, "run_times": {"this_property": ["r²SCAN single point, 2 runs (7 atoms): 5 s (256 k-points) and 6 s (64 k-points) on 4 vCPUs.", "r²SCAN single point with band energies, 2 runs (7 atoms, 64 k-points): 4 s (bands at 3 k-points) and 11 s (bands at 49 k-points) on 4 vCPUs.", "r²SCAN+SOC single point with band energies (7 atoms, 64 k-points, with a search for the band edges over many further k-points): 10 s on 16 vCPUs (Intel Xeon).", "Together these used 4.4 vCPU-minutes."]}}